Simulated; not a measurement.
{"formula": "CsRb2CdBr5", "space_group": "I4/mcm", "property": "band gap", "method": {"name": "HSE06, without phonons or spin–orbit coupling, but for the values that name the coupling", "program": "dft"}, "notes": ["Coordinates of k are in the reciprocal axes of the conventional cell."], "values": {"band_gap_eV": 4.14, "gap_type": "indirect", "valence_top_at": "zone-boundary point k = (0, 0, 1)", "conduction_bottom_at": "Γ", "least_direct_gap_eV": 4.25, "least_direct_gap_at": "Γ", "band_gap_with_spin_orbit_eV": 4.07}, "structure": {"cell": {"a": 9.138, "c": 15.569}, "sites": [["Cs", "4a", 0, 0, 0.25], ["Rb", "8h", 0.1538, 0.6538, 0], ["Cd", "4b", 0, 0.5, 0.25], ["Br", "4c", 0, 0, 0], ["Br", "16l", 0.1552, 0.6552, 0.355]], "relaxed_in": "r²SCAN+rVV10", "starting_structure": "a calculated one from the Alexandria database"}, "ground_state": {"method": "r²SCAN+rVV10", "program": "dft", "energy_above_hull_meV_per_atom": 12, "band_gap_eV": 3.44, "magnetic_order": "none"}, "notes_on_the_results": {"notes": ["The gap with spin–orbit coupling is HSE06's, less the 0.07 eV that the coupling takes from the gap in r²SCAN on this structure."], "on_the_method": {"known_error": "In our tests on ten ionic halides to which it gave 4 to 6 eV, HSE06 was 1.1 to 2.6 eV narrower than the measured band gap."}}, "run_times": {"this_property": ["HSE06 single point with band energies (18 atoms, 2×2×2 k-mesh, bands at 1 k-point): 8 s on 16 vCPUs (AMD EPYC).", "r²SCAN single point, 2 runs (18 atoms): 13 s (16 k-points) and 39 s (75 k-points) on 4 vCPUs (Intel Xeon).", "r²SCAN single point with band energies (18 atoms, 16 k-points, bands at 37 k-points): 11 s on 16 vCPUs (Intel Xeon).", "r²SCAN single point with band energies, 2 runs (18 atoms, 16 k-points): 18 s (bands at 6 k-points) and 22 s (bands at 12 k-points) on 4 vCPUs (Intel Xeon).", "r²SCAN+SOC single point with band energies (18 atoms, 16 k-points, with a search for the band edges over many further k-points): 50 s on 16 vCPUs (Intel Xeon).", "Together these used 25 vCPU-minutes.", "Of these, the runs added for a study of the band edges with spin–orbit coupling (methods run: r²SCAN, r²SCAN+SOC) used 22 vCPU-minutes.", "A calculation may also rest on runs that weren't added for it."]}}